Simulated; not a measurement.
{"material": "amorphous Sn₁₃Sb₈Te₇₉", "nominal_atomic_percent": {"Sb": 8.0, "Sn": 13.0, "Te": 79.0}, "how_its_cells_were_made": "A learned potential (a NEP) cooled 6 melts of about 100 atoms (starting temperature 1200 K) at 0.7 to 2.1 K/ps, under 0.3 GPa, and another, PET-MAD, annealed them. VASP, in r²SCAN+rVV10 without spin, then relaxed each glass's atoms and volume at 0 K. The melts were cooled under a load, which was chosen to bring six trial glasses near their measured densities. So fast a quench leaves more disorder than a real glass has, and the composition may really crystallise or unmix.", "cell": "Number 6 of 6. One cell's values scatter about the glass's.", "atoms_in_the_cell": {"Sb": 8, "Sn": 13, "Te": 79}, "structure": {"method": "A learned potential's quench, last relaxed in r²SCAN+rVV10 by our DFT code.", "cubic_cell_side_angstrom": 15.234, "positions_angstrom": {"Sb": [[4.26, 2.58, 10.39], [8.42, 3.46, 11.56], [1.55, 8.61, 8.29], [0.66, 4.95, 15.02], [10.36, 11.76, 7.9], [7.85, 9.71, 5.79], [4.84, 6.64, 11.38], [4.95, 6.62, 6.83]], "Sn": [[0.4, 5.55, 11.03], [4.42, 10.37, 13.53], [0.46, 1.66, 9.78], [0.72, 8.99, 14.6], [11.1, 13.72, 11.2], [1.85, 3.78, 6.99], [3.75, 10.85, 5.71], [13.72, 4.77, 4.67], [7.65, 0.06, 9.29], [6.3, 8.52, 2.56], [13.87, 13.35, 8.03], [2.73, 5.37, 3.32], [9.63, 5.1, 2.97]], "Te": [[4.38, 7.4, 0.97], [10.49, 11.91, 13.92], [4.05, 9.51, 10.77], [0.93, 11.33, 7.4], [3.49, 13.42, 9.33], [0.84, 10.75, 12.14], [10.18, 14.3, 0.17], [0.45, 6.99, 1.75], [11.55, 0.01, 8.44], [7.26, 6.99, 4.73], [12.67, 1.81, 13.32], [2.89, 10.25, 1.12], [9.47, 6.59, 12.5], [14.17, 10.97, 0.97], [8.19, 3.3, 4.88], [4.08, 0.29, 4.01], [6.71, 12.1, 13.18], [13.91, 15.13, 14.98], [2.51, 1.16, 7.93], [11.38, 5.99, 10.34], [5.77, 9.85, 7.66], [0.81, 10.15, 3.23], [7.17, 6.58, 9.57], [12.85, 7.31, 7.81], [5.16, 14.99, 10.94], [8.55, 0.72, 12.01], [11.51, 9.0, 4.04], [13.25, 8.29, 13.48], [8.32, 12.91, 5.7], [1.92, 2.51, 12.02], [14.72, 8.28, 10.23], [0.07, 0.11, 5.82], [7.37, 3.84, 8.94], [13.82, 14.46, 3.6], [9.62, 9.08, 7.93], [0.94, 3.22, 4.27], [13.52, 5.49, 13.4], [13.3, 11.66, 13.38], [5.57, 3.78, 12.68], [3.01, 8.01, 5.18], [9.69, 6.86, 0.32], [1.62, 12.83, 0.58], [3.63, 3.77, 0.99], [10.11, 15.1, 6.04], [5.73, 13.59, 0.25], [15.22, 1.43, 1.65], [2.36, 12.91, 13.15], [12.27, 2.27, 5.14], [5.71, 13.34, 7.28], [13.14, 4.98, 1.86], [2.28, 13.72, 5.01], [2.13, 6.75, 13.3], [12.5, 11.38, 9.81], [13.7, 10.17, 5.39], [7.21, 9.62, 11.27], [11.12, 6.43, 5.63], [5.75, 11.08, 3.45], [12.25, 12.6, 5.19], [14.57, 14.55, 10.63], [6.37, 8.03, 13.5], [5.6, 0.9, 14.53], [0.06, 7.11, 6.28], [8.63, 9.26, 1.23], [8.22, 13.38, 1.81], [2.94, 5.72, 8.98], [10.47, 3.65, 6.77], [6.26, 2.55, 2.48], [11.32, 2.77, 2.05], [5.66, 0.69, 6.34], [7.59, 4.62, 0.95], [10.36, 2.99, 14.61], [11.37, 3.26, 10.53], [8.58, 12.59, 10.0], [12.4, 8.74, 1.06], [14.43, 3.75, 8.44], [10.07, 9.19, 11.86], [4.43, 4.15, 5.52], [8.47, 0.91, 3.3], [2.8, 1.13, 0.69]]}}, "density": {"method": "The volume that VASP's r²SCAN+rVV10 gave after the learned potential's quench.", "known_error": "It was about 4% under the measured density in 32 chalcogenide glasses and films.", "g_per_cm3": 5.92}, "thermal_conductivity": {"method": "Calculated by the harmonic theory of Allen and Feldman, in r²SCAN+rVV10 without spin, by our plane-wave PAW DFT code. That relaxed the cell's atoms again at its volume, to 0.003 eV/Å, and found its force constants by perturbation theory, at 300 eV and Γ. They were interpolated to 4×4×4 wavevectors. The long-ranged forces of the Born charges are left out in this cell, where the filled and empty levels at that k-point, which may be a defect's, lie within 0.5 eV, and the levels there are smeared by 0.05 eV. A mode's diffusivity sums its couplings to the others by the heat flux, and we gave that sum's delta function a Gaussian's standard deviation of 0.25 meV, which is four spacings of the lower half of the modes. The modes have Bose–Einstein statistics, and the structure is frozen at every temperature. Anharmonicity, the long free paths of sound waves, any electrons' heat and a film's interfaces are left out.", "known_error": "It usually reads low, and it failed its check on changes. For about 35 chalcogenide glasses and films at room temperature, it gave a median of about 0.75 of the measured value, and 0.6 to 1.15 for eight in ten. Most bulk selenides read about 0.7, as did Ge₂Sb₂Te₅, the best-measured film, while one laboratory's films and two Te-rich glasses mostly read high. It followed the changes among bulk Ge–Ga–Se glasses, but among like tellurides it did worse than assuming none. Other temperatures are unchecked, and many such glasses soften or crystallise below 600 K.", "cautions": ["Some of these results are doubtful; see the notes after them."], "at_300_k_w_per_m_k": 0.162, "along_x_y_and_z_at_300_k_w_per_m_k": [0.169, 0.17, 0.147], "by_temperature_w_per_m_k": {"100 K": 0.153, "150 K": 0.158, "200 K": 0.16, "250 K": 0.161, "300 K": 0.162, "400 K": 0.162, "500 K": 0.163, "600 K": 0.163}, "notes_on_the_results": {"cautions": ["In this cell, some interpolated modes away from Γ are imaginary, and are left out.", "In this cell, halving or doubling the Gaussian changes the value at 300 K by 10%.", "In this cell, halving or doubling the Gaussian changes the value at 100 K by 11%."]}}, "notes_on_the_results": {"remarks": ["2 of the 6 melts showed Bragg peaks at first, and ended amorphous only when cooled again, faster."]}, "run_times": ["r²SCAN+rVV10 relaxation, perturbation theory and Allen–Feldman sums in our DFT code (100 atoms): 3,271 s on 16 vCPUs (AMD EPYC)."]}